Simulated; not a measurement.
{"step": "CHNH* → CNH* + H*", "face": "CoSi₂(110)", "about": "Part of a network of reactions for the thermal atomic layer deposition of CoSi2 on itself. The slab was cut from the crystal at rev-vdW-DF2's lattice (a = 5.349 Å), and is 7.6 Å thick, with its lowest 60% of atoms held and Co and Si outermost. In rev-vdW-DF2 its surface energy is 16% above that of the lowest face that was tried, (111), at chemical potentials midway between those of the film's equilibria with its two neighbouring solids. In rev-vdW-DF2's tests of this slab with Cl, CO and an adatom, a finer k-mesh than the energies' moved an energy of adsorption by up to 0.03 eV (1.8%), a wider cell (where the site was the same) by 0.02 eV (1.3%), and more held layers by 0.03 eV (1.8%), where the percentages are of those energies' mean size.", "method": "Plane-wave PAW DFT in our DFT code. rev-vdW-DF2 made the structures and vibrations, from starts that learned potentials proposed, and r²SCAN+rVV10, optB88-vdW and RPBE are single points on those structures. optB88-vdW is close kin to rev-vdW-DF2, so their agreement shows little, and RPBE has no dispersion, so it binds large fragments too weakly. A star marks what is adsorbed. Each fragment is alone in its cell on a clean face, where a film that grows is crowded and rough. Energies are electronic, with no zero-point energy unless they say so. The slab is Co30Si60, with its lowest 54 atoms held, in a cell of 1.21 nm² by 25 Å, with a dipole correction. Its k-mesh is 2×2 shifted for structures and 3×3 shifted for energies, which are extrapolated from a Gaussian smearing of 0.2 eV. Each energy had a search for lower electronic states. rev-vdW-DF2's also tested for a magnet, and the other methods have spin only where it found one. Wavenumbers are with the slab held still, so by the reduced mass the stretch of a bond to one of its atoms is too low, by up to about half where that atom is much the lighter. Reactants and products are each at their lowest found, and apart, from runs that aren't among those timed here. Atoms count as bonded within 1.22 times the sum of their covalent radii plus 0.1 Å, and hollows of different stacking aren't told apart.", "search": "The learned potential PET-MAD began 18 scans and 40 guesses with the bonds half made, and refined the lowest, which it also tried at 24 other places. Another learned potential climbed from 32 copies of the lowest tops. DFT tried 3 of the lowest paths, and a lower one may exist. Moves between sites and conformers are taken to be faster than the step. One calculator jumped between all these structures, which is the likely cause of any warning on its trajectory's energy.", "known_errors": ["Against 15 barriers of small molecules on Ru, Rh, Ir and NiAl, derived from measurements (three are those of functionals that match molecular beams, one of them RPBE), the mean absolute error was 0.41 eV (46% of the mean size) in rev-vdW-DF2, 0.50 (55%) in r²SCAN+rVV10, 0.35 (39%) in optB88-vdW and 0.16 (18%) in RPBE. On average rev-vdW-DF2 put the 7 from the gas 0.56 eV (77%) too low, the 5 splittings on the surface 0.29 eV (31%) too low and the 3 recombinations 0.28 eV (22%) too high. In rev-vdW-DF2, 29 differences between them of over 0.2 eV (0.87 on average) were 58% off, and 86% had the right sign. So rev-vdW-DF2 missed our pass mark (0.2 eV and 25%, with differences under 50% off and 85% right in sign). RPBE met it. Trends between faces are barely tested. No measured case had a halogen, a precursor or a large ligand, or was on Mo or a silicide.", "A random 162 steps were searched again on PET-MAD alone, about three times as hard and from another seed. In rev-vdW-DF2 its top was over 0.1 eV lower (about 14% of a typical barrier) in 24, and that much higher in 11. Only 10 of the lower ones were converged saddles that lead to the products, and those were at most 0.5 eV lower.", "As a test of the program alone, VASP made r²SCAN+rVV10 single points on the same structures for 1099 steps of smaller fragments without spin. Its barriers differed from our DFT code's by a mean 0.004 eV (0.6% of their mean size), and by at most 0.03."], "outcome": "The top is a saddle that was converged on DFT's forces, with a negative curvature along its mode. DFT relaxations from its two sides gave the structures before and after it. Those could stop at 0.05 eV/Å, so either may be a shelf and no true minimum.", "top_above_the_reactants_eV": {"rev-vdW-DF2": 1.32, "r²SCAN+rVV10": 1.28, "optB88-vdW": 1.48, "RPBE": 1.56, "range": "0.28 eV, 20% of their mean size (0.20 eV without RPBE)"}, "reaction_energy_eV": {"rev-vdW-DF2": 0.81, "r²SCAN+rVV10": 0.77, "optB88-vdW": 0.87, "RPBE": 0.71, "range": "0.16 eV, 20% of their mean size (0.10 eV without RPBE)", "signs": "agree"}, "rates": {"about": "By transition-state theory, at kT/h over the highest in free energy of the top and the two sides, with no tunnelling, diffusion or count of equivalent paths. Where two fragments meet, a constant is per site, and is to be multiplied by both coverages. The adsorbate's atoms vibrate harmonically on a rigid slab, with imaginary modes and those under 50 cm⁻¹ raised to that, which understates the entropy of what is loosely bound.", "°C": [200, 300, 400], "forward": {"rev-vdW-DF2_zero_point_change_to_the_top_eV": -0.17, "rev-vdW-DF2_prefactor_over_the_top_at_300_°C_per_s": "6.3e+12", "log10_rate_constant_per_s": {"rev-vdW-DF2": [0.5, 2.7, 4.3], "r²SCAN+rVV10": [0.9, 3.0, 4.5], "optB88-vdW": [-1.2, 1.3, 3.1], "RPBE": [-2.1, 0.6, 2.4], "range": [3.0, 2.4, 2.1], "range_without_RPBE": [2.1, 1.7, 1.4]}}, "backward": {"rev-vdW-DF2_zero_point_change_to_the_top_eV": 0.02, "rev-vdW-DF2_prefactor_over_the_top_at_300_°C_per_s": "2.1e+11", "log10_rate_constant_per_s": {"rev-vdW-DF2": [5.7, 6.6, 7.3], "r²SCAN+rVV10": [5.7, 6.6, 7.3], "optB88-vdW": [4.6, 5.7, 6.5], "RPBE": [2.1, 3.6, 4.7], "range": [3.6, 3.0, 2.6], "range_without_RPBE": [1.1, 0.9, 0.8]}}}, "in_rev-vdW-DF2": {"apart": {"CHNH*": "C to 1 Si; N to 1 Si", "CNH*": "C to 1 Co", "H*": "H to 1 Co and 1 Si"}, "along_the_path": {"before": {"eV_against_the_top_on_the_structures_mesh": -1.29, "parting_C1–H2_Å": 1.1, "bonded": "C to 1 Co and 1 Si; N to 1 Co and 1 Si"}, "top": {"eV_against_the_top_on_the_structures_mesh": 0.0, "parting_C1–H2_Å": 1.67, "bonded": "C to 1 Co and 2 Si; H to 1 Co; N to 1 Si"}, "after": {"eV_against_the_top_on_the_structures_mesh": -0.38, "parting_C1–H2_Å": 2.64, "bonded": "C to 1 Co and 2 Si; H to 1 Co and 1 Si; N to 1 Si"}}, "at_the_top": {"bonds_to_the_slab_Å": {"C1–Co(s)": [1.83], "C1–Si(s)": [1.92, 2.4], "H2–Co(s)": [1.53], "N3–Si(s)": [1.9]}, "own_bonds_Å": {"C1–N3": 1.32, "N3–H4": 1.03}, "bader_charge_e": -1.28, "bader_charges_e": {"C1": -0.19, "H2": -0.06, "N3": -1.41, "H4": 0.39}, "work_function_eV": {"clean": 5.09, "with_it": 4.88}, "d_band_centre_of_the_bonded_atoms_when_clean_eV": -1.17, "largest_move_of_a_slab_atom_Å": 0.3, "wavenumbers_cm-1": "678i 230 334 414 444 524 553 640 1186 1372 1827 3258", "structure_Å": "C1 0.00 0.00 1.05; H2 -1.45 -0.67 1.50; N3 1.01 -0.75 1.43; H4 1.87 -0.33 1.82; Co(s) -1.29 -0.75 -0.02; Si(s) 0.78 -2.04 0.06; Si(s) -0.36 1.69 0.21"}}, "run_times": ["a search for a fragment's poses with the learned potential PET-MAD (94 atoms): 399 s on 16 vCPUs (Intel Xeon).", "a search for a step's saddles with the learned potential PET-MAD (94 atoms): 826 s on 16 vCPUs (AMD EPYC).", "rev-vdW-DF2 search for a saddle and its ends in our DFT code, with the learned potential PET-MAD choosing the steps, 2 runs (94 atoms): 812 to 1,149 s each on 16 vCPUs (AMD EPYC, Intel Xeon).", "rev-vdW-DF2 relaxation of a slab in our DFT code (90 atoms): 25 s on 16 vCPUs (AMD EPYC).", "rev-vdW-DF2 single point on a slab in our DFT code, with a search for lower electronic states, 3 runs (90 to 94 atoms): 59 to 825 s each on 16 vCPUs (AMD EPYC, Intel Xeon).", "r²SCAN+rVV10 single point on a slab in our DFT code, with a search for lower electronic states, 2 runs (90 to 94 atoms): 132 to 294 s each on 16 vCPUs (AMD EPYC, Intel Xeon).", "optB88-vdW single point on a slab in our DFT code, with a search for lower electronic states, 2 runs (90 to 94 atoms): 78 to 154 s each on 16 vCPUs (Intel Xeon).", "RPBE single point on a slab in our DFT code, with a search for lower electronic states, 2 runs (90 to 94 atoms): 38 to 84 s each on 16 vCPUs (AMD EPYC).", "searches for saddles and their ends with a learned potential, and not DFT (94 atoms): 21 s on one shared H100.", "rev-vdW-DF2 force constants of an adsorbate by finite differences in our DFT code (94 atoms): 576 s on 16 vCPUs (Intel Xeon)."]}